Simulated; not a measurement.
{"formula": "SnP2Se3S3", "space_group": "R3", "property": "band gap", "method": {"name": "HSE06, without phonons or spin–orbit coupling, but for the values that name the coupling", "program": "dft", "known_error": "In our tests on 150 semiconductors to which it gave 1 to 4 eV, HSE06 missed the measured gap by 0.3 eV on average, and was up to about 1 eV too narrow in ionic ones."}, "notes": ["HSE06's band edges were sought on its k-mesh, at points where the ground state's bands lie at or near their edges, and where its own levels pointed to a narrower gap. So a place that symmetry doesn't fix is usually taken from those bands, and is only rough.", "The change that spin–orbit coupling makes to the gap is from HSE06 made self-consistent with it.", "Coordinates of k are in the reciprocal axes of the conventional cell."], "structure": {"cell": {"a": 6.201, "c": 19.851}, "sites": [["Sn", "3a", 0, 0, 0], ["P", "3a", 0, 0, 0.2784], ["P", "3a", 0, 0, 0.3908], ["Se", "9b", 0.002, 0.3275, 0.7542], ["S", "9b", 0.0284, 0.6873, 0.917]], "relaxed_in": "r²SCAN+rVV10", "starting_structure": "a calculated one, made by putting other elements into a structure from the Materials Project or the Crystallography Open Database and relaxing it with the learned potential PET-OMat"}, "values": {"band_gap_eV": 1.52, "gap_type": "indirect", "valence_top_at": "near k = (0.31, 0.34, 0.51)", "conduction_bottom_at": "Γ", "least_direct_gap_eV": 1.68, "least_direct_gap_at": "Γ", "band_gap_with_spin_orbit_eV": 1.51, "least_direct_gap_with_spin_orbit_eV": 1.56}, "ground_state": {"method": "r²SCAN+rVV10", "program": "dft", "energy_above_hull_meV_per_atom": 8, "band_gap_eV": 1.02, "band_gap_with_spin_orbit_eV": 1.02, "magnetic_order": "none"}, "run_times": {"this_property": ["HSE06 single point with band energies, 2 runs (9 atoms): 15 s (25 k-points, bands at 1 k-point) and 34 s (81 k-points, bands at 7 k-points) on 16 vCPUs (AMD EPYC).", "HSE06+SOC single point with band energies (9 atoms, 25 k-points, bands at 1 k-point): 1.9 min on 16 vCPUs (AMD EPYC).", "Together these used 43 vCPU-minutes."]}}